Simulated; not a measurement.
{"formula": "Sr3WN4", "space_group": "C2/c", "property": "relaxed structure and formation energy", "method": {"name": "r²SCAN", "program": "dft", "known_error": "On compounds other than oxides and halides in our tests, it missed measured formation enthalpies by 0.06 eV per atom and volumes by 1.6% on average. Its competing phases and elements may have used any of our builds. Put on one zero, their energies agreed within 0.13 meV per atom in nine of ten, but about one magnetic run in fifty ended in another state."}, "notes": ["A learned potential took the relaxation's first steps, and DFT finished it. No distortion of lower symmetry was looked for, except any that an order of spins or orbitals brings, so the crystal may be unstable against one.", "The values with spin–orbit coupling rest on a further run, with no atom moved. All the others leave it out.", "The hull is built from a list of measured and predicted phases of these elements, in the same method. Most of those were relaxed by a learned potential and then loosely by DFT, which in a few left the potential's cell as it was.", "In our tests the cohesive energies of 22 transition metals missed by 0.4 eV per atom on average, and a compound carries its elements' errors in proportion.", "A label such as Sr1 counts that element's sites, in the structure's order.", "The formation energy is relative to fcc Sr (ferromagnetic in r²SCAN, unlike the real metal; the moments lower that metal by about 8 meV per Sr atom), bcc W and N₂ molecules.", "The gap in r²SCAN is typically 20 to 30% too narrow, by our tests."], "structure": {"cell": {"a": 17.885, "b": 10.337, "c": 9.929, "beta": 98.07}, "sites": [["Sr", "4e", 0, 0.0151, 0.25], ["Sr", "8f", 0.0222, 0.3388, 0.5887], ["Sr", "8f", 0.1534, 0.2342, 0.0999], ["Sr", "8f", 0.1774, 0.1287, 0.4536], ["Sr", "8f", 0.1858, 0.4653, 0.7996], ["W", "4e", 0, 0.3359, 0.25], ["W", "8f", 0.1756, 0.1478, 0.7883], ["N", "8f", 0.0508, 0.2237, 0.378], ["N", "8f", 0.0655, 0.4346, 0.1576], ["N", "8f", 0.0977, 0.2538, 0.836], ["N", "8f", 0.139, 0.0017, 0.692], ["N", "8f", 0.2348, 0.2464, 0.6842], ["N", "8f", 0.2394, 0.0943, 0.9436]], "relaxed_in": "r²SCAN", "before_relaxation": {"source": "a guess, made by putting other elements into another crystal's structure, and relaxing or resizing it with learned potentials", "space_group": "C2/c", "cell": {"a": 17.881, "b": 10.35, "c": 9.93, "beta": 97.9}, "sites": [["Sr", "4e", 0, 0.0154, 0.25], ["Sr", "8f", 0.022, 0.3392, 0.5874], ["Sr", "8f", 0.1527, 0.2347, 0.1011], ["Sr", "8f", 0.1772, 0.1289, 0.4554], ["Sr", "8f", 0.1862, 0.4648, 0.7978], ["W", "4e", 0, 0.3362, 0.25], ["W", "8f", 0.1759, 0.1476, 0.7905], ["N", "8f", 0.0514, 0.2241, 0.3773], ["N", "8f", 0.0649, 0.4347, 0.1559], ["N", "8f", 0.0975, 0.2539, 0.8352], ["N", "8f", 0.1394, 0.0013, 0.6954], ["N", "8f", 0.2358, 0.2443, 0.6857], ["N", "8f", 0.2388, 0.0947, 0.9465]]}}, "values": {"formation_energy_eV_per_atom": -1.183, "energy_above_hull_meV_per_atom": 0, "cohesive_energy_eV_per_atom": 5.25, "band_gap_eV": 2.4, "gap_is_direct": true, "least_direct_gap_eV": 2.4, "density_g_per_cm3": 5.51, "volume_Å3_per_atom": 18.93, "magnetic_order": "none", "formation_energy_with_spin_orbit_eV_per_atom": -1.177, "band_gap_with_spin_orbit_eV": 2.4, "least_direct_gap_with_spin_orbit_eV": 2.4, "dimensions_of_bonding": 3, "is_polar": false, "nearest_neighbours_Å": {"W–N": 1.86, "Sr–N": 2.48}, "neighbours": {"Sr1": "6 N (2 at 2.60, 2 at 2.63 and 2 at 3.33 Å) and 1 W at 3.32 Å", "Sr2": "5 N at 2.52 to 2.89 Å [distorted SrN₅ trigonal bipyramid]", "Sr3 and Sr4": "6 N at 2.48 to 2.92 Å [more N from 3.52 Å]", "Sr5": "7 N (4 at 2.61 to 2.78 and 3 at 3.15 to 3.23 Å)", "W1 and W2": "4 N at 1.86 to 1.89 Å [WN₄ tetrahedron, angles 103 to 114°]", "N1": "1 W at 1.86 Å and 3 Sr (1 at 2.48, 1 at 2.52 and 1 at 2.60 Å)", "N2": "1 W at 1.89 Å and 4 Sr at 2.53 to 2.89 Å", "N3, N5 and N6": "1 W at 1.87 to 1.88 Å and 5 Sr (4 at 2.53 to 2.78 and 1 at 3.21 to 3.33 Å)", "N4": "1 W at 1.86 Å and 5 Sr at 2.63 to 3.15 Å"}, "shortest_distances_of_other_pairs_Å": {"Sr–W": 3.29, "Sr–Sr": 3.41}, "lowest_mixture_of_other_formulas": [{"formula": "Sr5W2N7", "space_group": "P-1", "share_of_atoms": 0.875, "formation_energy_eV_per_atom": -1.16, "structure_is_by_analogy": true}, {"formula": "SrN", "space_group": "C2/m", "share_of_atoms": 0.125, "formation_energy_eV_per_atom": -0.679, "structure_is_from": "the Materials Project"}], "energy_above_that_mixture_meV_per_atom": -84}, "notes_on_the_results": {"notes": ["Through its 5 to 7 N, each Sr shares faces with 0 to 4 Sr and 0 to 1 W, edges with 2 to 5 Sr and 1 to 3 W, and corners with 6 to 12 Sr and 0 to 3 W. Through its 4 N, W1 shares edges with 3 Sr, and corners with 8 Sr. Through its 4 N, W2 shares a face with 1 Sr, edges with 6 Sr, and corners with 5 Sr.", "Another structure of this formula, one from OQMD in space group Pmn2_1, lies 49 meV per atom above the crystal.", "The relaxed crystal is itself among the listed phases, one built by analogy with a form of Sr₃MoN₄.", "No moments survive from a start with parallel spins.", "The band gap is direct, at Γ."]}, "run_times": {"relaxation_and_ground_state": ["The learned potential PET-MAD, first guess at the structure, which DFT may not use (48 atoms): 21 s on 4 vCPUs (AMD EPYC).", "r²SCAN single point, 2 runs (48 atoms): 27 s (18 k-points, spin-polarised) and 27 s (48 k-points) on 16 vCPUs (Intel Xeon).", "r²SCAN single point (48 atoms, 9 k-points): 14 s on 4 vCPUs (AMD EPYC).", "r²SCAN relaxation (48 atoms, 18 k-points, 5 steps): 27 s on 16 vCPUs (Intel Xeon).", "r²SCAN single point with band energies, 2 runs (48 atoms, 18 k-points): 22 s (bands at 5 k-points) and 60 s (bands at 50 k-points) on 16 vCPUs (Intel Xeon).", "r²SCAN+SOC single point with band energies (48 atoms, 9 k-points, bands at 12 k-points): 73 s on 16 vCPUs (Intel Xeon).", "Together these used 65 vCPU-minutes."]}}